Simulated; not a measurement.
{"formula": "Y3Co2Pt", "space_group": "P4/mmm", "property": "magnetic moments under pressure", "method": {"name": "r²SCAN, from cells of slightly less and more volume with the shape and atoms relaxed, at 0 K", "program": "dft", "known_error": "In our tests of r²SCAN on three strongly magnetic metals, the net moment's fall with pressure was within 12% of the measured one in two of them, but three times too small in YFe₂, and in 29 crystals whose d ln m/d ln V was 1 or more, another meta-GGA found no magnetic order in half, and typically differed by a factor of two in the rest."}, "notes": ["The values leave out spin–orbit coupling.", "The remaining notes are on the crystal's structure and ground state.", "r²SCAN puts the magnetic metals Cr, Fe and Co too low in energy beside many of their compounds, so one that has been made can seem unstable, most of all where that element is among its competing phases.", "r²SCAN can give a metal moments that are too large, or that the real one lacks, and can choose the wrong order."], "values": {"log_moment_slope_with_log_volume": 1.26, "hydrostatic_bulk_modulus_GPa": 89.2}, "structure": {"cell": {"a": 3.436, "c": 10.193}, "sites": [["Y", "1a", 0, 0, 0], ["Y", "2g", 0, 0, 0.3289], ["Pt", "1d", 0.5, 0.5, 0.5], ["Co", "2h", 0.5, 0.5, 0.1686]], "relaxed_in": "r²SCAN", "starting_structure": "a guess, made by putting other elements into a known structure and scaling its cell"}, "ground_state": {"method": "r²SCAN", "program": "dft", "energy_above_hull_meV_per_atom": 56, "magnetic_order": "ferromagnetic"}, "notes_on_the_results": {"notes": ["With 2% less and more volume (steps of 0.02 in ln V), and the shape and atoms relaxed, in the same magnetic order, the pressure changes by +1.86 and −1.71 GPa, which is a bulk modulus of 89.2 GPa. Each 1% of volume changes a by 0.33% and c by 0.34%.", "The integral of the spin density's size, which is 0.82 μB per atom, changes by −2.55% when squeezed and by +2.51% when stretched, so d ln m/d ln V is 1.26. The net moment changes by +0.003 and −0.002 μB per formula unit."]}, "run_times": {"this_property": ["r²SCAN relaxation in a fixed cell, 5 runs (6 atoms, 726 k-points, spin-polarised): from 6 s (1 step) to 13 s (2 steps) on 16 vCPUs (AMD EPYC), summing to 49 s."]}}